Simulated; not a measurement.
{"formula": "ZrB2", "space_group": "P6/mmm", "property": "the elastic constants, and the bulk, shear and Young's moduli", "method": {"name": "small strains, starting from the crystal as relaxed in BLYP", "program": "our DFT code", "run_in": "BLYP", "as_run": ["Our DFT code strained the relaxed crystal, in BLYP."], "in_general": "The cell is strained slightly along each independent direction, its atoms are relaxed, and the elastic constants are read from the stresses, in the ground state's own method and magnetic order. The moduli are Hill's means for a dense polycrystal at 0 K. They say how a perfect crystal gives at first, and nothing of when it yields or breaks. Our DFT code, VASP or ABINIT gives the forces and stresses, and our own scripts fit the constants to them. Outside our DFT code they also relax the atoms, and they correct VASP's stress for its cutoff."}, "notes": ["Our DFT code strained the relaxed crystal, in BLYP."], "structure": {"cell": {"a": 3.186, "c": 3.611}, "sites": [["Zr", "1a", 0, 0, 0], ["B", "2d", "1/3", "2/3", 0.5]], "relaxed_in": "BLYP", "starting_structure": "a measured one from the Crystallography Open Database"}, "values": {"bulk_modulus_in_GPa": 221, "shear_modulus_in_GPa": 205, "Young's_modulus_in_GPa": 470}, "notes_on_the_results": {"notes": ["Elastic constants in GPa (atoms relaxed under strains of about 2%, x along a and y in the plane of a and b): C₁₁ = 514, C₁₂ = 62.6, C₁₃ = 113, C₃₃ = 391, C₄₄ = 218.", "A polycrystal, by Hill's mean: bulk modulus 221 GPa, shear modulus 205 GPa, Young's modulus 470 GPa, Poisson's ratio 0.15."]}, "run_times": {"this_calculation": ["Our DFT code, BLYP relaxation in a fixed cell for the elastic constants, 2 runs (3 atoms, 10,580 k-points, 1 step): 3 s each on 4 vCPUs (AMD EPYC).", "Our DFT code, BLYP relaxation in a fixed cell for the elastic constants, 2 runs (3 atoms, 10,580 k-points, 3 steps): 9 to 19 s each on 16 vCPUs (AMD EPYC).", "Together these used 7.9 vCPU-minutes."]}}